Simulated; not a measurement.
{"formula": "Sc5SbTe5", "space_group": "C2/m", "property": "optical response and colour of a metal", "method": {"name": "r²SCAN+rVV10", "program": "dft", "known_error": "In our tests on 21 metals, its reflectance near 633 nm missed the measured one by 4 percentage points in the median, but by 19 to 28 in copper, TiN and AuAl₂, and in an earlier test by 38 in VN."}, "notes": ["The spectrum is that of independent particles, without local fields or spin–orbit coupling. The free electrons' damping isn't calculated, but taken as 0.1 eV. The transitions between bands are smeared by 0.1 eV, and their lifetimes, which would smooth peaks and dips, are left out.", "A reflectance is a flat surface's at normal incidence, and the colour is that of its mirror reflection in daylight. They and ε are means over polarisations. The film is free-standing and has that mean ε, and the sunlight is AM1.5G. The sphere is far smaller than the wavelength, and a value for a range is a mean over photon energy.", "The lowest plasmon is taken as the first energy at which ε₁ rises through zero with an ε₂ under 2, or under 5 if that zero is sharp. The strongest peak of energy loss can lie far higher. Over 8 eV ε₁ often grazes zero, so the plasmon can be many eV wide, and another zero could have counted. Its energy hasn't been tested against measurement."], "values": {"unscreened_plasma_energy_of_free_electrons_eV": 3.13, "least_unscreened_plasma_energy_over_polarisations_eV": 2.75, "polarisation_of_plasmon_and_onset": "in the direction in which the crystal conducts best", "lowest_plasmon_eV": 16.48, "interband_onset_eV": null, "reflectance_percent": {"450 nm": 37, "550 nm": 35, "633 nm": 32, "650 nm": 32}, "permittivity_at_633_nm": {"ε1": 9.0, "ε2": 7.1}, "interband_ε2": {"0.5 eV": 15, "0.75 eV": 7.0, "1 eV": 3.5, "1.25 eV": 4.1, "1.5 eV": 4.8, "2 eV": 7.1, "3 eV": 9.9, "5 eV": 7.2}, "colour_CIELAB": {"L*": 66, "a*": -3, "b*": -3, "C*": 4}, "sunlight_absorbed_by_an_opaque_piece_percent": 64, "daylight_through_a_10_nm_film_percent": 42, "width_of_hyperbolic_range_eV": 0.0, "absorption_of_a_small_sphere_in_water_um2_per_um3": {"400 to 700 nm": 12, "700 to 1350 nm": 8.3}, "mean_interband_ε2_from_800_to_2500_nm": 6.1}, "structure": {"cell": {"a": 13.011, "b": 5.853, "c": 8.223, "beta": 108.33}, "sites": [["Sc", "2a", 0, 0, 0], ["Sc", "4i", 0.3366, 0, 0.1689], ["Sc", "4i", 0.3376, 0, 0.6685], ["Sb", "2b", 0, 0.5, 0], ["Te", "2d", 0, 0.5, 0.5], ["Te", "4i", 0.1654, 0, 0.3364], ["Te", "4i", 0.1667, 0, 0.8306]], "relaxed_in": "r²SCAN+rVV10", "starting_structure": "a calculated one from the Alexandria database"}, "ground_state": {"method": "r²SCAN+rVV10", "program": "dft", "energy_above_hull_meV_per_atom": 25, "magnetic_order": "none"}, "notes_on_the_results": {"notes": ["The free electrons' plasma energy is 3.13 eV (3.4 along b, 3.2 at 32° from c and 2.8 at 13° from a). The plasmon is given for light polarised in the direction in which the crystal conducts best. That polarisation's ε₁ first rises through zero at 0.98 eV, but with an ε₂ of 3.3 that is too damped to count as a plasmon. With such a loss a zero counts only if its width is under a fifth of its energy, and this one's width is 0.21 eV, which depends on the assumed damping. The lowest zero that is sharp, or has little loss, is the plasmon at 16.48 eV.", "Up to 8 eV, the mean ε₂ of the transitions between bands has a local peak of 11 at 2.6 eV. For light polarised in the direction in which the crystal conducts best, the ε₂ of the transitions between bands is already over 1 at 0.3 eV, the lowest energy that is looked at, so no onset is given. A clear window, in which it stays under 1 just above the plasmon, is looked for only where the plasmon lies under 5 eV.", "At 633 nm, depending on the polarisation, the reflectance runs from 31 to 34%, a contrast of 3 points.", "Between 0.5 and 5 eV, a small sphere of it in water absorbs with its most prominent peak at 0.91 eV, where its cross-section for each volume is 19 μm² per μm³ and ε is −2.4 + 3.3i for the polarisation that absorbs most. By 5 eV that cross-section has risen further, to 51. The sphere's plasmon needs ε₁ near −3.5 and a small ε₂.", "From 6.42 eV to 6.61 eV, ε₁ is negative for one polarisation and positive for another, and that is the widest of several such stretches. But to count as hyperbolic it has to be larger in size than ε₂ in both, and no such range is 0.05 eV wide. Within that stretch it comes nearest at 6.51 eV, where ε is −0.35 + 7.0i nearly perpendicular to the ab plane and 0.37 + 7.0i at 9° from a."]}, "run_times": {"this_property": ["r²SCAN+rVV10 single point with independent-particle optics (11 atoms, 240 k-points, 107 empty bands): 32 min on 16 vCPUs (AMD EPYC)."]}}